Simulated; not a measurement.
{"formula": "RhPt3B2", "space_group": "C2/m", "property": "relaxed structure and formation energy", "method": {"name": "r²SCAN", "program": "our DFT code", "known_error": "On alloys and other crystals with few anions or none in our tests, it missed measured formation enthalpies by 0.05 eV per atom and volumes by 1.5% on average. Its competing phases and elements may have used any of our builds. Put on one zero, their energies agreed within 0.13 meV per atom in nine of ten, but about one magnetic run in fifty ended in another state."}, "notes": ["DFT took every step of the relaxation. No distortion of lower symmetry was looked for, except any that an order of spins or orbitals brings, so the crystal may be unstable against one.", "The values with spin–orbit coupling rest on a further run, with no atom moved. All the others leave it out. In our tests on six compounds, our DFT code and VASP differed by 0.01 eV per atom on average in the coupling's effect on the formation energy.", "The hull is built from a list of measured and predicted phases of these elements, in the same method. Most of those were relaxed by a learned potential and then loosely by DFT, which in a few left the potential's cell as it was.", "In our tests the cohesive energies of 22 transition metals missed by 0.4 eV per atom on average, and a compound carries its elements' errors in proportion.", "The states at the Fermi level are averaged over about 0.1 eV.", "A label such as Pt1 counts that element's sites, in the structure's order.", "The formation energy is relative to fcc Rh, fcc Pt and α-rhombohedral B."], "caution": "Some of these results are doubtful; see the notes after them.", "values": {"formation_energy_eV_per_atom": -0.3, "energy_above_hull_meV_per_atom": 31, "cohesive_energy_eV_per_atom": 6.11, "band_gap_eV": 0.0, "states_at_fermi_level_per_eV_per_atom": 0.35, "unenhanced_sommerfeld_coefficient_mJ_per_K2_per_mol_of_atoms": 0.81, "density_g_per_cm3": 15.4, "volume_Å3_per_atom": 12.75, "magnetic_order": "none", "formation_energy_with_spin_orbit_eV_per_atom": -0.272, "band_gap_with_spin_orbit_eV": 0.0, "states_at_fermi_level_with_spin_orbit_per_eV_per_atom": 0.33, "dimensions_of_bonding": 3, "is_polar": false, "nearest_neighbours_Å": {"Rh–B": 2.06, "Pt–B": 2.14}, "neighbours": {"Rh": "4 B (1 at 2.06, 2 at 2.11 and 1 at 2.63 Å), 5 Pt (1 at 2.73, 2 at 2.74 and 2 at 2.76 Å) and 1 Rh at 2.77 Å", "Pt1": "3 B (1 at 2.19 and 2 at 2.20 Å), 5 Pt (1 at 2.72, 2 at 2.78 and 2 at 2.80 Å) and 1 Rh at 2.73 Å", "Pt2": "3 B (2 at 2.14 and 1 at 2.31 Å), 4 Pt (1 at 2.72, 2 at 2.73 and 1 at 2.80 Å) and 2 Rh at 2.74 Å [1 more B at 2.83 Å]", "Pt3": "3 B (1 at 2.19 and 2 at 2.25 Å), 2 Rh at 2.76 Å and 4 Pt (2 at 2.78, 1 at 2.80 and 1 at 2.84 Å)", "B1": "2 Rh at 2.06 and 2.63 Å and 5 Pt (2 at 2.14, 2 at 2.25 and 1 at 2.31 Å)", "B2": "2 Rh at 2.11 Å and 4 Pt (2 at 2.19 and 2 at 2.20 Å) [BRh₂Pt₄ octahedron, angles 78 to 104°]"}, "lowest_mixture_of_other_formulas": [{"formula": "Rh3Pt5B4", "space_group": "Pm", "share_of_atoms": 0.667, "formation_energy_eV_per_atom": -0.354, "structure_is_from": "our own calculations"}, {"formula": "Pt2B", "space_group": "Pnnm", "share_of_atoms": 0.333, "formation_energy_eV_per_atom": -0.285, "structure_is_by_analogy": true}], "energy_above_that_mixture_meV_per_atom": 31, "lower_form_from_a_second_start": {"space_group": "C2/m", "cell": {"a": 14.458, "b": 3.06, "c": 7.512, "beta": 110.98}, "sites": [["Rh", "4i", 0.0635, 0, 0.1913], ["Pt", "4i", 0.1908, 0, 0.5669], ["Pt", "4i", 0.3104, 0, 0.9345], ["Pt", "4i", 0.4361, 0, 0.3099], ["B", "4i", 0.0919, 0, 0.9232], ["B", "4i", 0.4025, 0, 0.5891]]}}, "structure": {"cell": {"a": 12.514, "b": 3.336, "c": 8.115, "beta": 115.38}, "sites": [["Rh", "4i", 0.0672, 0, 0.1869], ["Pt", "4i", 0.183, 0, 0.5581], ["Pt", "4i", 0.3049, 0, 0.9275], ["Pt", "4i", 0.4389, 0, 0.3066], ["B", "4i", 0.1136, 0, 0.9], ["B", "4i", 0.3735, 0, 0.6372]], "relaxed_in": "r²SCAN", "before_relaxation": {"source": "a calculated one from the Alexandria database", "space_group": "C2/m", "cell": {"a": 12.662, "b": 3.321, "c": 8.319, "beta": 116.45}, "sites": [["Rh", "4i", 0.0655, 0, 0.1875], ["Pt", "4i", 0.1839, 0, 0.5593], ["Pt", "4i", 0.3064, 0, 0.9286], ["Pt", "4i", 0.4386, 0, 0.3083], ["B", "4i", 0.116, 0, 0.8924], ["B", "4i", 0.3737, 0, 0.6357]]}}, "notes_on_the_results": {"notes": ["Started from a learned potential's guess instead, DFT relaxes the crystal into another form, with space group C2/m and 12.93 Å³ per atom, which is 16 meV per atom lower, and which the energy above the hull doesn't count.", "Neighbours in that form: Rh has 4 B (1 at 2.10, 2 at 2.17 and 1 at 2.19 Å), 5 Pt (1 at 2.76, 2 at 2.78 and 2 at 2.79 Å) and 3 Rh (1 at 2.80 and 2 at 3.06 Å). Pt1 has 2 B at 2.10 Å (94° apart), 5 Pt (1 at 2.68, 2 at 2.74 and 2 at 2.79 Å) and 1 Rh at 2.76 Å. Pt2 has 2 B at 2.10 Å (94° apart), 4 Pt (1 at 2.68 and 3 at 2.75 Å) and 2 Rh at 2.79 Å. Pt3 has 4 B (1 at 2.18, 2 at 2.25 and 1 at 2.32 Å), 4 Pt (1 at 2.75 and 3 at 2.79 Å) and 2 Rh at 2.78 Å. B1 has 4 Pt (2 at 2.10 and 2 at 2.25 Å) and 2 Rh at 2.10 and 2.19 Å [BPt₄Rh₂ trigonal prism]. B2 has 4 Pt (2 at 2.10, 1 at 2.18 and 1 at 2.32 Å) and 2 Rh at 2.17 Å [BPt₄Rh₂ trigonal prism].", "The other values and the later notes are of the crystal, and not of that form.", "Another structure of this formula, one from OQMD in space group Pm, lies 7 meV per atom below the crystal. That structure has a formation energy of −0.307 eV per atom and 12.8 Å³ per atom, and is listed with 6 atoms in its primitive cell. On its own mesh of k-points, that structure's gap is zero in r²SCAN.", "No lower state came from starting with parallel or opposed spins."]}, "run_times": {"relaxation_and_ground_state": ["The learned potential PET-MAD, first guess at the structure, which DFT may not use (12 atoms): 30 s on 4 vCPUs (AMD EPYC).", "Our DFT code, r²SCAN single point, 9 runs (12 atoms): from 17 s (60 k-points, spin-polarised) to 20 s (288 k-points, light settings) on 4 vCPUs (Intel Xeon), summing to 2.8 min.", "Our DFT code, r²SCAN single point, 18 runs: from 5 s (12 atoms, 225 k-points, spin-polarised, light settings) to 47 s (24 atoms, 120 k-points, spin-polarised, light settings) on 16 vCPUs, summing to 6.1 min.", "Our DFT code, r²SCAN relaxation, 5 runs (12 atoms): from 6 s (108 k-points, 7 steps) to 30 s (648 k-points, 5 steps) on 16 vCPUs, summing to 81 s.", "Our DFT code, r²SCAN single point with band energies (12 atoms, 288 k-points, bands at 424 k-points): 16 s on 16 vCPUs (AMD EPYC).", "Our DFT code, r²SCAN single point with density of states (12 atoms, 120 k-points, 960-point k-mesh for the density of states): 8 s on 16 vCPUs (AMD EPYC).", "Our DFT code, r²SCAN+SOC single point with density of states (12 atoms, 120 k-points, 960-point k-mesh for the density of states): 45 s on 16 vCPUs (Intel Xeon).", "Together these used 2.5 vCPU-hours."]}}